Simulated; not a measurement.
{"formula": "CsGaZrBr6", "space_group": "P-31c", "property": "band gap", "method": {"name": "HSE06, without phonons or spin–orbit coupling, but for the values that name the coupling", "program": "dft", "known_error": "In our tests on 31 oxides and halides of Zn, Cd, Ga, In, Ge, Sn or Sb, HSE06's gap was nearly always narrower than the measured one, by 0.55 eV on average."}, "notes": ["HSE06's band edges were sought on its k-mesh, at points where the ground state's bands lie at or near their edges, and where its own levels pointed to a narrower gap. So a place that symmetry doesn't fix is usually taken from those bands, and is only rough.", "Coordinates of k are in the reciprocal axes of the conventional cell."], "values": {"band_gap_eV": 2.87, "gap_type": "indirect, but nearly direct", "valence_top_at": "near k = (0.27, 0.27, 0.33)", "conduction_bottom_at": "near k = (0.16, 0.16, 0.11)", "least_direct_gap_eV": 2.89, "least_direct_gap_at": "near k = (0.2, 0.2, 0)", "band_gap_with_spin_orbit_eV": 2.79}, "structure": {"cell": {"a": 7.474, "c": 14.992}, "sites": [["Cs", "2b", 0, 0, 0], ["Ga", "2c", "1/3", "2/3", 0.25], ["Zr", "2d", "2/3", "1/3", 0.25], ["Br", "12i", 0.0379, 0.3876, 0.6482]], "relaxed_in": "r²SCAN+rVV10", "starting_structure": "a calculated one from the Alexandria database"}, "ground_state": {"method": "r²SCAN+rVV10", "program": "dft", "energy_above_hull_meV_per_atom": 92, "band_gap_eV": 2.31, "magnetic_order": "none"}, "notes_on_the_results": {"notes": ["At their nearest, the two edges' k-points lie 0.21 Å⁻¹ apart.", "The gap with spin–orbit coupling is HSE06's, less the 0.08 eV that the coupling takes from the gap in r²SCAN on this structure."]}, "run_times": {"this_property": ["HSE06 single point with band energies (18 atoms, 18 k-points, bands at 5 k-points): 44 s on 32 vCPUs (Intel Xeon).", "r²SCAN single point, 2 runs (18 atoms): 10 s (18 k-points) and 25 s (75 k-points) on 4 vCPUs.", "r²SCAN single point with band energies, 2 runs (18 atoms, 18 k-points): 6 s (bands at 36 k-points) and 26 s (bands at 31 k-points) on 16 vCPUs.", "r²SCAN+SOC single point with band energies (18 atoms, 18 k-points, with a search for the band edges over many further k-points): 37 s on 16 vCPUs (Intel Xeon).", "Together these used 44 vCPU-minutes.", "Of these, the runs added for a study of the band edges with spin–orbit coupling (methods run: r²SCAN, r²SCAN+SOC) used 21 vCPU-minutes.", "A calculation may also rest on runs that weren't added for it."]}}